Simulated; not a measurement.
{"formula": "Co3ZnAl4", "space_group": "P4/mmm", "property": "magnetic moments under pressure", "method": {"name": "r²SCAN, from cells of slightly less and more volume with the shape and atoms relaxed, at 0 K", "program": "dft", "known_error": "In our tests of r²SCAN on three strongly magnetic metals, the net moment's fall with pressure was within 12% of the measured one in two of them, but three times too small in YFe₂, and in 29 crystals whose d ln m/d ln V was 1 or more, another meta-GGA found no magnetic order in half, and typically differed by a factor of two in the rest."}, "notes": ["The remaining notes are on the crystal's structure and ground state.", "r²SCAN puts the magnetic metals Cr, Fe and Co too low in energy beside many of their compounds, so one that has been made can seem unstable, most of all where that element is among its competing phases.", "r²SCAN can give a metal moments that are too large, or that the real one lacks, and can choose the wrong order."], "values": {"log_moment_slope_with_log_volume": 1.93, "hydrostatic_bulk_modulus_GPa": 147}, "structure": {"cell": {"a": 2.894, "c": 11.676}, "sites": [["Co", "1a", 0, 0, 0], ["Co", "2g", 0, 0, 0.2422], ["Zn", "1b", 0, 0, 0.5], ["Al", "2h", 0.5, 0.5, 0.1183], ["Al", "2h", 0.5, 0.5, 0.352]], "relaxed_in": "r²SCAN", "starting_structure": "a calculated one from the Alexandria database"}, "ground_state": {"method": "r²SCAN", "program": "dft", "energy_above_hull_meV_per_atom": 44, "magnetic_order": "antiferromagnetic"}, "notes_on_the_results": {"notes": ["With 2% less and more volume (steps of 0.02 in ln V), and the shape and atoms relaxed, in the same magnetic order, the pressure changes by +3.07 and −2.80 GPa, which is a bulk modulus of 147 GPa. Each 1% of volume changes a by 0.30% and c by 0.40%.", "The integral of the spin density's size, which is 0.36 μB per atom, changes by −3.80% when squeezed and by +3.90% when stretched, so d ln m/d ln V is 1.93."]}, "run_times": {"this_property": ["r²SCAN relaxation in a fixed cell, 5 runs (16 atoms, 576 k-points, spin-polarised): from 11 s to 48 s (both of those: 2 steps) on 16 vCPUs, summing to 2.4 min."]}}